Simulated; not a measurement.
{"formula": "PbSe", "space_group": "Fm-3m", "property": "phonon-limited carrier mobility", "of": {"carriers": "holes"}, "method": {"name": "An attempt at the iterated Boltzmann equation with all phonons and electron–phonon matrix elements in PBEsol at the structure given, dipoles and quadrupoles included, on bands that our own script fitted to HSE06's, with spin–orbit coupling in the bands but not in the permittivities", "program": "ABINIT 10.8.3, and our DFT code for HSE06's bands"}, "notes": ["Spin–orbit coupling, which the permittivities lack, can bring the bands' edges up to about 1 eV closer with so heavy an element, so the electronic permittivity may be too low.", "The remaining notes are on the crystal's structure and ground state.", "Without spin–orbit coupling, the gap in r²SCAN+rVV10 of a compound of Pb, Bi or Po can be far wider than the real one, as it is in PbTe and Bi₂Te₃.", "With spin–orbit coupling a gap in r²SCAN+rVV10 is usually too narrow, so it needn't be nearer the real one than the gap without."], "caution": "Some of these results are doubtful; see the notes after them.", "values": {"drift_mobility_300K_cm2_per_V_s": null}, "structure": {"cell": {"a": 6.139}, "sites": [["Pb", "4a", 0, 0, 0], ["Se", "4b", 0.5, 0.5, 0.5]], "relaxed_in": "r²SCAN+rVV10", "starting_structure": "a calculated one from the Materials Project"}, "measured": ["The measured hole mass is 0.034 ± 0.007 mₑ, the transverse mass, at 4 K (quoted by Egerton, thesis, 1968).", "The measured static permittivity is 210 (quoted by Weerdenburg et al., The Journal of Physical Chemistry C, 2024).", "The measured electronic permittivity is 23, from the refractive index (quoted by Egerton, thesis, 1968).", "The measured hole mobility is 930 cm²/(V s), at 295 K, by the Hall effect, on a single crystal (quoted by Egerton, thesis, 1968).", "A static permittivity can change greatly with temperature where a phonon is soft.", "Defects scatter too, so a real sample's value tends to lie below a perfect crystal's."], "ground_state": {"method": "r²SCAN+rVV10", "program": "our DFT code", "energy_above_hull_meV_per_atom": 0, "magnetic_order": "none"}, "notes_on_the_results": {"notes": ["No value is given, since our fit of PBEsol's bands to HSE06's misses some of HSE06's levels near the edge by too much. The valleys that are named are PBEsol's, so their places and number may be wrong, above all if it inverts the bands.", "The run's numbers follow all the same, and may be far off. Its mobility at 300 K came out at 1,100 cm²/(V s).", "The holes lie in four valleys at L. The band's next maximum is 0.49 eV further from the gap, in twelve valleys near k = (0.4, 0.4, 0) in the cell's reciprocal vectors. The valleys' places and number are PBEsol's.", "Averaged over the holes at 300 K, their conductivity mass is 0.11 mₑ and their density-of-states mass, for all the valleys together, 0.40 mₑ. The mobility and that conductivity mass imply that they lose their momentum every 71 fs.", "With PBEsol's gap widened by 0.01 eV, and without spin–orbit coupling, the electronic permittivity is 21.6 and the static one 185.3. The difference between their inverses, 0.041, and the polar phonons' energy set how strongly those of long wavelength scatter. The highest phonon has 18 meV. At shorter wavelengths the scattering keeps more of PBEsol's own screening.", "With a third as many wavevectors for the carriers, the mobility is 37% higher, so the value isn't converged.", "The remaining notes are on the crystal's structure and ground state.", "The crystal's relaxation began in space group Pnma with 8 atoms in the primitive cell, and ended within 0.03 Å of the higher symmetry of space group Fm-3m.", "An estimate puts this formula's other structure higher. It rests on a stored DFT result in our DFT code's r²SCAN+rVV10."], "on_the_method": {"known_error": "It leaves out defects, dopants, polarons and two-phonon scattering, and our tests, in which ten mobilities came out 0.7 to 3.2 times those measured, had no run that failed a check, as this one did."}}, "run_times": {"this_property": ["ABINIT, PBEsol search for band valleys with its ground state (2 atoms, bands with spin–orbit coupling): 91 s on 32 vCPUs (Intel Xeon).", "ABINIT, PBEsol DFPT electron–phonon coupling with its ground state and iterative Boltzmann mobilities (2 atoms, 4×4×4 q-mesh, k-meshes up to 90×90×90 near the band edge, bands with spin–orbit coupling): 10 min on 32 vCPUs (Intel Xeon)."]}}